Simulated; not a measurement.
{"material": "P-6m2 WN(10-10) on P4₂/mnm RuO₂(110)", "family": "joints between two conductors", "design": {"substrate": "RuO2", "film": "WN", "fit": 1}, "method": "One abrupt interface between two stoichiometric slabs in vacuum, at 0 K, with the film strained to the substrate. Indices are on the axes of each space group's standard setting. Each crystal was relaxed beforehand in r²SCAN+rVV10 in VASP. The learned potential PET-MAD ranked its faces and endings, and with D3 chose the arrangement, and but for magnetic metals and some other magnets set the film's thinning and inner displacements and each slab's far face, which DFT holds as they are. r²SCAN+rVV10 in our DFT code (PAW, 480 eV, dipole correction) relaxed up to 6 Å on each side of the interface, and the same atoms of each slab alone, for up to three pairs of endings. The values are those of the pair with the highest work of separation less the cost of its two cuts, which is the potential's less what the bare slabs gain in DFT.", "check_against_measurements": {"summary": "The works were compared with published values for 30 pairs. The 6 pairs of solid elements, whose values rest on estimated surface energies, were 0.27 J/m² off (root mean square), but the 24 of a metal on a carbide, nitride or boride, mostly measured as liquid drops and then raised by 28% (the median by which the solid metals' calculated surface energies exceed their liquids' measured surface tensions), were 1.3 J/m² too high on average, and their differences hardly beat predicting none (1.15 against 1.26 J/m²). The work functions of 41 faces, nearly all of elements, were 0.31 eV off, and 0.11 eV too low on average. Works between other compounds, and the distance, are unchecked. About a fifth of the library was added after this comparison: most of its magnets, ordered alloys and semimetals, every crystal of over 24 atoms, and those with Pr, Nd or a noble gas.", "properties": {"work of separation": {"bar": "missed, with an error in a change of 1.18 J/m², against a bar of 0.45 and 1.44 for predicting no change", "least_change_taken_as_resolved": "1.45 J/m²"}, "contact potential": {"bar": "missed, with an error in a change of 0.41 eV, against a bar of 0.30 and 0.82 for predicting no change", "least_change_taken_as_resolved": "0.45 eV"}}}, "warnings": ["Nothing tests how far the two crystals would react in time, or whether this interface could be grown. Other faces, endings or oxygen contents can give very different values."], "caution": "Some of these results are doubtful; see the notes after them.", "substrate": {"formula": "RuO2", "space_group": "P4_2/mnm", "lattice_lengths_A": [4.469, 4.469, 3.11], "face": "(110)", "cells_in_the_ending": 1, "outer_planes_before_relaxing": "O, Ru₂O₂ at 1.2 Å, O at 2.5 Å", "on_the_relaxed_bare_face": "each element's outermost atom lies at a depth of 0.0 Å for O and 1.1 Å for Ru", "bare_work_function_eV": 5.48}, "film": {"formula": "WN", "space_group": "P-6m2", "lattice_lengths_A": [2.845, 2.845, 2.888], "face": "(10-10)", "cells_in_the_ending": 1, "outer_planes_before_relaxing": "N, W at 0.8 Å, N at 2.5 Å", "on_the_relaxed_bare_face": "each element's outermost atom lies at a depth of 0.0 Å for N and 0.7 Å for W", "note": "The lattice lengths are the unstrained crystal's, and the bare levels the strained film's.", "bare_work_function_eV": 5.03}, "fit": "5 cells of WN(10-10) on 2 of RuO₂(110), with [2-423] along [001], in 39.3 Å² and 98 atoms; the film is strained by −1.5% and −2.9% in the plane and +2.3% along its normal", "values": {"work_of_separation_J_per_m2": 2.03, "shortest_distance_across_A": 1.79, "contact_potential_eV": -0.45}, "standard_errors": {}, "definitions": {"work_of_separation_J_per_m2": "The energy to part the interface into two relaxed slabs, with the film still strained.", "shortest_distance_across_A": "The shortest distance between an atom of the substrate and one of the film.", "contact_potential_eV": "The film's work function less the substrate's, on the bare faces that join."}, "search": ["the learned potential PET-MAD, with D3's dispersion, relaxed 32 placings, and has a work of separation of 1.65 J/m² for this one", "RuO₂ ends, before relaxing and in one cell of its face, in O, Ru₂O₂ at 1.2 Å, O at 2.5 Å", "WN ends, before relaxing and in one cell of its face, in N, W at 0.8 Å, N at 2.5 Å"], "other_endings": [], "bonding": "shortest distance across 1.79 Å (W–O, the film's atom first); contacts within 1.17 times their covalent radii and 0.7 Å of both atoms' shortest: W–O 5.1 per nm² at 1.79 Å", "structure": {"cell_A": [[6.22, 0.0, 0.0], [0.0, 6.32, 0.0], [0.0, 0.0, 38.4]], "symbols": "O Ru Ru O O O O Ru Ru O O O O Ru Ru O O O O Ru Ru O O O O Ru Ru O O O O Ru Ru O O O O Ru Ru O O O O Ru Ru O O O W N W N W N W N W N W N W N W N W N W N W N W N W N W N W N W N W N W N W N W N W N W N W N W N W N", "substrate_atoms": 48, "positions_from_the_learned_potential_A": [[6.22, 0.0, 6.69], [0.0, 3.16, 7.96], [1.55, 0.0, 7.78], [1.56, 1.96, 7.81], [1.56, 4.36, 7.81], [0.0, 0.0, 9.07], [6.22, 3.16, 9.82], [0.0, 0.0, 11.01], [1.55, 3.16, 11.04], [1.56, 5.1, 11.02], [1.56, 1.22, 11.02], [0.0, 3.16, 12.26], [0.0, 0.0, 12.96], [0.0, 3.16, 14.2], [1.56, 0.0, 14.18], [1.56, 1.94, 14.19], [1.55, 4.38, 14.19], [0.0, 0.01, 15.4], [0.01, 3.12, 16.15], [0.0, 0.02, 17.27], [1.55, 3.16, 17.36], [1.53, 5.11, 17.42], [1.58, 1.21, 17.42], [6.19, 2.92, 18.74], [3.11, 0.0, 6.69], [3.11, 3.16, 7.96], [4.66, 0.0, 7.78], [4.67, 1.96, 7.81], [4.67, 4.36, 7.81], [3.11, 0.0, 9.07], [3.11, 3.16, 9.82], [3.11, 0.0, 11.01], [4.67, 3.16, 11.04], [4.67, 5.1, 11.02], [4.67, 1.22, 11.02], [3.11, 3.16, 12.26], [3.11, 0.0, 12.96], [3.11, 3.17, 14.2], [4.67, 0.0, 14.19], [4.66, 1.94, 14.2], [4.67, 4.38, 14.2], [3.11, 6.31, 15.4], [3.1, 3.2, 16.15], [3.11, 6.31, 17.27], [4.67, 3.16, 17.33], [4.69, 5.11, 17.4], [4.64, 1.22, 17.39], [3.14, 3.4, 18.74], [3.41, 3.8, 31.71], [2.78, 5.7, 30.96], [2.16, 4.44, 29.29], [1.54, 0.01, 28.42], [3.41, 3.8, 26.77], [2.78, 5.7, 25.91], [2.17, 4.43, 24.26], [1.55, 0.01, 23.43], [3.46, 3.72, 20.49], [2.77, 5.64, 21.01], [4.65, 0.01, 31.71], [4.03, 1.91, 30.96], [3.4, 0.65, 29.29], [2.78, 2.54, 28.42], [4.65, 0.01, 26.77], [4.03, 1.9, 25.91], [3.42, 0.63, 24.26], [2.78, 2.48, 23.46], [4.66, 0.0, 21.78], [4.05, 1.78, 20.9], [5.89, 2.54, 31.71], [5.27, 4.43, 30.96], [4.65, 3.17, 29.29], [4.03, 5.07, 28.42], [5.89, 2.54, 26.77], [5.27, 4.43, 25.91], [4.66, 3.17, 24.31], [4.05, 5.08, 23.47], [5.87, 2.6, 20.49], [5.27, 4.54, 20.9], [0.92, 5.07, 31.71], [0.3, 0.64, 30.96], [5.89, 5.7, 29.29], [5.27, 1.28, 28.42], [0.92, 5.07, 26.77], [0.3, 0.64, 25.91], [5.89, 5.7, 24.26], [5.26, 1.25, 23.47], [0.92, 5.03, 21.78], [0.33, 0.68, 21.0], [2.16, 1.27, 31.71], [1.54, 3.17, 30.96], [0.92, 1.91, 29.29], [0.3, 3.81, 28.42], [2.16, 1.27, 26.77], [1.54, 3.17, 25.91], [0.93, 1.9, 24.26], [0.31, 3.86, 23.46], [2.18, 1.29, 21.78], [1.55, 3.16, 21.09]], "relaxed_positions_A": [[6.22, 0.0, 6.69], [0.0, 3.16, 7.96], [1.55, 0.0, 7.78], [1.56, 1.96, 7.81], [1.56, 4.36, 7.81], [0.0, 0.0, 9.07], [6.22, 3.16, 9.82], [0.0, 0.0, 11.01], [1.55, 3.16, 11.04], [1.56, 5.1, 11.02], [1.56, 1.22, 11.02], [0.0, 3.16, 12.26], [0.0, 0.0, 12.96], [0.0, 3.16, 14.19], [1.55, -0.0, 14.19], [1.56, 1.93, 14.19], [1.55, 4.39, 14.19], [-0.0, 0.01, 15.4], [0.0, 3.12, 16.13], [0.0, 0.01, 17.28], [1.55, 3.16, 17.33], [1.53, 5.1, 17.39], [1.58, 1.22, 17.38], [6.2, 2.88, 18.76], [3.11, 0.0, 6.69], [3.11, 3.16, 7.96], [4.66, 0.0, 7.78], [4.67, 1.96, 7.81], [4.67, 4.36, 7.81], [3.11, 0.0, 9.07], [3.11, 3.16, 9.82], [3.11, 0.0, 11.01], [4.67, 3.16, 11.04], [4.67, 5.1, 11.02], [4.67, 1.22, 11.02], [3.11, 3.16, 12.26], [3.11, 0.0, 12.96], [3.11, 3.16, 14.19], [4.66, -0.0, 14.19], [4.66, 1.93, 14.2], [4.67, 4.39, 14.2], [3.11, 6.31, 15.4], [3.1, 3.2, 16.13], [3.11, 6.31, 17.28], [4.66, 3.16, 17.32], [4.69, 5.1, 17.38], [4.64, 1.22, 17.38], [3.13, 3.43, 18.75], [3.42, 3.8, 31.69], [2.8, 5.69, 30.94], [2.17, 4.43, 29.27], [1.55, 0.01, 28.4], [3.42, 3.8, 26.75], [2.8, 5.69, 25.89], [2.17, 4.43, 24.23], [1.55, 0.0, 23.44], [3.46, 3.72, 20.49], [2.78, 5.66, 21.01], [4.66, 0.01, 31.69], [4.04, 1.9, 30.94], [3.42, 0.64, 29.27], [2.8, 2.54, 28.4], [4.66, 0.01, 26.75], [4.04, 1.9, 25.89], [3.43, 0.64, 24.26], [2.8, 2.49, 23.43], [4.66, 0.01, 21.78], [4.05, 1.8, 20.94], [5.91, 2.53, 31.69], [5.28, 4.43, 30.94], [4.66, 3.17, 29.27], [4.04, 5.07, 28.4], [5.91, 2.53, 26.75], [5.28, 4.43, 25.89], [4.66, 3.16, 24.28], [4.06, 5.1, 23.43], [5.87, 2.61, 20.49], [5.28, 4.53, 20.94], [0.93, 5.06, 31.69], [0.31, 0.64, 30.94], [5.91, 5.7, 29.27], [5.29, 1.27, 28.4], [0.93, 5.06, 26.75], [0.31, 0.64, 25.89], [5.89, 5.69, 24.26], [5.27, 1.23, 23.43], [0.94, 5.05, 21.79], [0.32, 0.67, 21.01], [2.17, 1.27, 31.69], [1.55, 3.17, 30.94], [0.93, 1.91, 29.27], [0.31, 3.8, 28.4], [2.17, 1.27, 26.75], [1.55, 3.16, 25.89], [0.93, 1.9, 24.23], [0.31, 3.84, 23.43], [2.17, 1.28, 21.79], [1.55, 3.17, 21.1]], "largest_force_eV_per_A": 0.039}, "notes_on_the_results": {"warnings": ["The joined cell has rearranged, moving an atom of W in WN by 1.2 Å, and another search could end elsewhere."]}, "run_times": ["structure search with the learned potential PET-MAD and D3 (98 atoms): 260 s on 16 vCPUs (Intel Xeon).", "r²SCAN+rVV10 relaxation of a slab in our DFT code, 3 runs (48 to 98 atoms): 47 to 241 s each on 16 vCPUs (AMD EPYC).", "r²SCAN+rVV10 single point of a slab in our DFT code, 3 runs (48 to 98 atoms): 42 to 161 s each on 16 vCPUs (AMD EPYC)."]}